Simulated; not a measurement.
{"formula": "La2Au2SnSi", "space_group": "P3m1", "property": "Bader charges", "method": {"name": "r²SCAN, with Bader's analysis of the density", "program": "our DFT code", "known_error": "In our tests on over 100 crystals, our DFT code's and VASP's mean charges of an element differed by 0.01 e in the median, and by about 0.3 e at most, in perchlorates, where our DFT code's match a calculation with all the electrons."}, "notes": ["Sites are numbered by element in the order of the structure's list, and are given only where an element's atoms differ by 0.05 e or more.", "A Bader charge is not an oxidation state: in a salt it's usually smaller, and in an alloy it also counts how the atoms share the space.", "Our own script averages the atoms' charges, and gives any maximum of the density on a bond between two like atoms of a non-metal or metalloid to those atoms.", "Electrons between the atoms, as in an electride, count as an atom's unless the density has a maximum there.", "The values leave out spin–orbit coupling."], "structure": {"cell": {"a": 4.557, "c": 8.401}, "sites": [["La", "1a", 0, 0, 0], ["La", "1a", 0, 0, 0.4806], ["Au", "1b", "1/3", "2/3", 0.2297], ["Au", "1c", "2/3", "1/3", 0.7124], ["Sn", "1b", "1/3", "2/3", 0.7586], ["Si", "1c", "2/3", "1/3", 0.252]], "relaxed_in": "r²SCAN", "starting_structure": "a calculated one from the Open Quantum Materials Database"}, "values": {"mean_charges_e": {"La": 1.64, "Au": -1.19, "Sn": -0.35, "Si": -0.55}, "charges_of_unlike_sites_e": {"Au1": -1.15, "Au2": -1.22}, "mean_basin_volumes_Å3": {"La": 22.6, "Au": 27.7, "Sn": 26.9, "Si": 23.5}}, "ground_state": {"method": "r²SCAN", "program": "our DFT code", "energy_above_hull_meV_per_atom": 45, "magnetic_order": "none"}, "run_times": {"this_property": ["Our DFT code, r²SCAN single point with Bader charges (6 atoms, 726 k-points): 33 s on 4 vCPUs (AMD EPYC)."]}}